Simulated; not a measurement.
{"formula": "C10H15N3O4", "space_group": "Pc", "property": "refractive index and optical absorption", "method": {"name": "r²SCAN+rVV10 by independent particles, moved to HSE06's gap, without excitons, local fields, phonons or spin–orbit coupling", "program": "dft", "known_error": "In our tests on three crystals of molecules or rare-gas atoms the refractive index was 6 to 9% too high, partly because their relaxed cells are denser than the measured ones."}, "notes": ["Local fields, which are strong in a molecule or a molecular ion, would lower the index most along its bonds, and can halve the birefringence, though they hardly changed a carbonate's.", "The onsets rest on HSE06's gap, which is too narrow in such crystals, and leave out excitons, which lower a real edge and so take back much of that error, or reverse it. In our two tests, that gap lay 0.3 and 0.4 eV above the measured edge of absorption.", "Coordinates of k are in the reciprocal axes of the conventional cell."], "caution": "Some of these results are doubtful; see the notes after them.", "values": {"refractive_index_at_long_wavelengths": 1.84, "electronic_permittivity": 3.38, "refractive_index_at_589_nm": 2.04, "refractive_index_at_589_nm_by_polarisation": {"at 47° from c": 1.57, "along b": 1.94, "at 34° from a": 2.49}, "birefringence_at_long_wavelengths": 0.555, "birefringence_at_589_nm": 0.924, "abbe_number": 2.9, "onset_of_direct_absorption_at_1_per_μm_eV": 2.83, "onset_above_band_gap_eV": 0.22, "onset_of_direct_absorption_at_10_per_μm_eV": 2.83, "direct_absorption_at_589_nm_per_μm": 0, "efficiency_of_an_ideal_solar_cell_0.5_μm_thick_by_direct_absorption_percent": 4.8}, "structure": {"cell": {"a": 5.58, "b": 10.8, "c": 9.429, "beta": 102.55}, "sites": [["C", "2a", 0, 0.0105, 0], ["C", "2a", 0.0192, 0.3352, 0.7367], ["C", "2a", 0.0259, 0.1407, 0.991], ["C", "2a", 0.2082, 0.313, 0.8777], ["C", "2a", 0.4056, 0.351, 0.4532], ["C", "2a", 0.5479, 0.4167, 0.3563], ["C", "2a", 0.6977, 0.0391, 0.1429], ["C", "2a", 0.7164, 0.1679, 0.1331], ["C", "2a", 0.8369, 0.0391, 0.5735], ["C", "2a", 0.8758, 0.2181, 0.0566], ["H", "2a", 0.0759, 0.2864, 0.6481], ["H", "2a", 0.1101, 0.0487, 0.4463], ["H", "2a", 0.1585, 0.4892, 0.2027], ["H", "2a", 0.1806, 0.3752, 0.964], ["H", "2a", 0.208, 0.3545, 0.4094], ["H", "2a", 0.2845, 0.1242, 0.8702], ["H", "2a", 0.3937, 0.3292, 0.8617], ["H", "2a", 0.4499, 0.3899, 0.5626], ["H", "2a", 0.4602, 0.2535, 0.4599], ["H", "2a", 0.601, 0.2269, 0.1826], ["H", "2a", 0.8116, 0.1379, 0.5781], ["H", "2a", 0.8407, 0.2993, 0.7469], ["H", "2a", 0.8831, 0.3176, 0.0451], ["H", "2a", 0.8839, 0.4713, 0.5909], ["H", "2a", 0.896, 0.5109, 0.7697], ["O", "2a", 0.4178, 0.055, 0.2881], ["O", "2a", 0.4483, 0.4383, 0.2258], ["O", "2a", 0.5118, 0.1283, 0.7228], ["O", "2a", 0.7701, 0.4451, 0.4112], ["N", "2a", 0.1931, 0.1856, 0.9208], ["N", "2a", 0.5342, 0.0133, 0.7214], ["N", "2a", 0.988, 0.4676, 0.6973]], "relaxed_in": "r²SCAN+rVV10", "starting_structure": "a measured one from the Crystallography Open Database"}, "ground_state": {"method": "r²SCAN+rVV10", "program": "dft", "energy_above_hull_meV_per_atom": 239, "magnetic_order": "none"}, "notes_on_the_results": {"notes": ["Every transition is moved up by 0.68 eV, which makes the least direct gap 2.83 eV, as in HSE06. The band gap in HSE06 is 2.61 eV, and without phonons nothing is absorbed between the two.", "The transition across r²SCAN+rVV10's least direct gap, at a point near k = (0.22, 0.44, −0.11), is weak: its Kane energy 2|p|²/m is 0.97 eV, as a mean over polarisations. The first transition at that point whose mean Kane energy is 1 eV or more lies 2.48 eV higher. But absorption is strong just above that gap, so the transition across the least direct gap doesn't describe the edge.", "Some polarisation reaches 1 per μm at 2.83 eV, but from 3.86 to 4.16 eV none does, and only at 4.64 eV do they all. The first polarisation lies at 38° from a and the last nearly perpendicular to the ab plane, 56° apart. In between, the strongest absorption falls back to 0.17 per μm, at 4.08 eV.", "Up to 10 eV, the mean ε₂, smoothed by 0.1 eV, has 6 peaks, of which the lowest in energy and the most prominent are 8.4 at 3.0 eV, 1.7 at 5.3 eV, 2.2 at 6.2 eV and 2.7 at 7.3 eV.", "Sunlight (AM1.5G) offers 4.9 mA/cm² above the band gap of 2.61 eV, of which a film 500 nm thick on a mirror, with no reflection at its front, absorbs 2.3 by direct transitions. With only the radiative loss of a perfect absorber with that gap, a film's efficiency would be 4.8%.", "A weaker band lies below the main absorption, and the onset at 1 per μm may be either's.", "The remaining notes are on the crystal's structure and ground state.", "Its volume ends 7% smaller than in the measured structure from which it began. The calculation leaves out thermal and zero-point expansion.", "In our tests on crystals of molecules, so narrow a gap in r²SCAN+rVV10 was typically 25 to 40% narrower than HSE06's, which may itself be too narrow."]}, "run_times": {"this_property": ["HSE06 single point with band energies (64 atoms, 20 k-points, bands at 7 k-points): 55 s on 32 vCPUs (Intel Xeon).", "r²SCAN+rVV10 single point with independent-particle optics (64 atoms, 36 k-points, 18-point k-mesh for the optics, 237 bands, k·p interpolation between the k-points): 28 s on 16 vCPUs (AMD EPYC).", "r²SCAN+rVV10 single point with independent-particle optics (64 atoms, 36 k-points, 1 k-point for the optics, 81 empty bands): 27 s on 16 vCPUs (AMD EPYC).", "Together these used 44 vCPU-minutes."]}}